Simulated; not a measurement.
{"property": "binding energies and charge levels of a defect pair", "host": "wurtzite GaN", "formula": "GaN", "space_group": "P6_3mc", "defect": "B on a site of Ga next to O on a site of N", "symbol": "B_Ga–O_N", "method": "The defects' values and the gaps are calculated by DFT, and not measured. The main ones are the hybrid HSE06's, with r²SCAN's beside them where those were obtained. The program is the DFT code, a plane-wave PAW code, at 420 eV, with one mean-value k-point in each supercell. In every functional the cell is held at r²SCAN's lattice, and the host's sites and the distances between them are r²SCAN's. At each charge r²SCAN relaxed many starts in the small cell (sites, bonds made or broken, spins and random moves), and the best of those in the main cell. HSE06 then relaxed the best few at the charges that might be stable, with further starts where a carrier might settle on one atom. Charged cells have Kumagai and Oba's correction (Phys. Rev. B 89, 195205), by our own code, with the static permittivity. Band edges are the perfect crystal's in the same functional, a hybrid's from a coarse mesh plus r²SCAN's change to a fine one, and they aren't shifted to the measured gap. As a check of the size, r²SCAN's lowest structures were relaxed again in the large cell. There is no spin–orbit coupling, dispersion term or vibrational energy. Each run's spin is collinear and fixed. Open shells with no net spin were tried only on dangling bonds in a covalent crystal, or where some moments had turned over by themselves. Holes on separate anions were mostly tried only with parallel spins, so their net spin is undecided.", "known_error": "Against 60 measured levels of pairs, most of them in Si and none a deep one in an oxide, this method's HSE06 missed by 0.09 eV on average and by at most 0.42, so close levels or spins may be in the wrong order, and 14 of the 60 came out metastable or at or beyond a band's edge. Against 18 measured binding energies HSE06 missed by 0.21 eV on average and by at most 0.74, nearly always binding too strongly. Other functionals' values weren't checked against measurements. Levels in wide-gap oxides and nitrides are probably less sure, since they move with the share of exact exchange. The large cell moved about 95% of r²SCAN's levels and bindings by 0.09 eV or less, though it tends to move a layered host's further. Searching 61 defects again, with three times the random moves, found a lower state in HSE06 for 5 of them, by 0.2 to 0.5 eV, and at 7 of 183 stable charges.", "definitions": "The two parts are nearest neighbours of their kinds of site, and an interstitial lies beside its partner or on an atom beside it. A binding energy is the separate parts' energy less the pair's, so it's positive where they attract. At a fixed charge the parts share it in the cheapest way that their counted states allow, which may leave a hole (h⁺) or an electron (e⁻) to the crystal. At a given Fermi level each has its own stable charge, and electrons come and go at that level. A neutral defect is the lowest of its neutral state and its charged ones with their carriers given to the crystal, at the band's edge or self-trapped. Each charge has the lowest sites, shape and spin that were found for it, so a level may join states on unlike sites. Levels are thermodynamic. Stable charges, structures and unlabelled values are HSE06's. A level at or just beyond an edge is of a localised state, and may lie inside the real gap, above all where HSE06's is too narrow. Another functional's values are for the same charges, from its own valence band, and may lie outside its own gap. They're left out where no such state was obtained in it, or its lowest isn't counted. A state isn't counted if a carrier has over 30% of its weight spread on the far half of the atoms, so shallow, hydrogen-like levels are missing, and such a donor or acceptor shows as charged across the gap. Nor is one in which the host breaks down at an extreme charge, by joining its anions with more holes than the parts bring or by further atoms leaving their sites, though most that have a milder charge's shape do count, as do most pairs with v_O at +2. Such states weren't searched in full. A state's energy is its cell's less the perfect cell's, with its electrons exchanged at the valence band's top and no reservoir for its atoms. Its nearest atoms are in Å from its middle. An atom's moment is the spin in its share of the cell, which can be a neighbour's dangling bond's. A small v is a vacancy.", "notes_with_values_in_HSE06_unless_they_name_another_method": [], "band_gap_eV": {"HSE06": 3.2, "r2SCAN": 2.35}, "binding_energies": {"at_fixed_charge": [{"reaction": "B_Ga(0) + O_N(+1) → B_Ga–O_N(+1)", "binding_eV": {"HSE06": 0.53, "r2SCAN": 0.51, "r2SCAN_in_the_large_cell": 0.51}}], "by_fermi_level_in_HSE06": [{"fermi_level": "the valence band's top", "reaction": "B_Ga(+1) + O_N(+1) + e⁻ → B_Ga–O_N(+1)", "binding_eV": {"HSE06": 0.48}}, {"fermi_level": "mid-gap", "reaction": "B_Ga(0) + O_N(+1) → B_Ga–O_N(+1)", "binding_eV": {"HSE06": 0.53}}, {"fermi_level": "the conduction band's bottom", "reaction": "B_Ga(0) + O_N(+1) → B_Ga–O_N(+1)", "binding_eV": {"HSE06": 0.53}}], "between_neutral_defects_in_HSE06": {"binding_eV": {"HSE06": 0.53}, "with_their_carriers_in_the_crystal": ["B_Ga–O_N(+1)", "O_N(+1)"]}, "further_apart_in_r2SCAN": {"charge": 1, "about": "Some pairings beyond nearest neighbours, on the nearest pair's kinds of site, each relaxed once at its spin, with no search. A negative energy means that it's bound more strongly.", "pairings": [{"sites_apart_Å": 3.23, "energy_above_the_nearest_pair_eV": {"r2SCAN": 0.44}}, {"sites_apart_Å": 3.73, "energy_above_the_nearest_pair_eV": {"r2SCAN": 0.47}}, {"sites_apart_Å": 3.74, "energy_above_the_nearest_pair_eV": {"r2SCAN": 0.47}}, {"sites_apart_Å": 4.54, "energy_above_the_nearest_pair_eV": {"r2SCAN": 0.5}}]}}, "stable_charges_in_HSE06": [1], "charge_transition_levels": [], "parts_alone": {"B_Ga": {"stable_charges_in_HSE06": [1, 0], "charge_transition_levels": [{"transition": "(+1/0)", "above_valence_band_eV": {"HSE06": 0.04, "r2SCAN": -0.42, "r2SCAN_in_the_large_cell": -0.44}, "below_conduction_band_in_HSE06_eV": 3.15}]}, "O_N": {"stable_charges_in_HSE06": [1], "charge_transition_levels": []}}, "states": [{"method": "HSE06", "charge": 1, "stable_for_fermi_levels_eV": [0.0, 3.2], "net_spin_μB": 0, "structure": "One O lies on a 4-fold site of N, with 3 Ga at 1.92 to 1.93 Å. One B lies 0.51 Å from a 4-fold site of Ga, with 3 N at 1.53 Å. Those two atoms are 2.69 Å apart.", "energy_eV": {"HSE06": 3442.565}, "of_which_Kumagai_Oba_correction_eV": 0.071, "nearest_atoms": ["O 0.00 1.27 -0.44", "B 0.00 -1.27 0.44", "N 1.32 -1.63 -0.23", "N -1.32 -1.63 -0.23", "N 0.00 -0.90 1.93", "Ga 1.61 2.03 0.25", "Ga -1.62 2.02 0.26", "Ga 0.00 1.10 -2.36"]}], "search": {"charges_tried": [-1, 0, 1, 2, 3], "r2SCAN_relaxations_in_the_small_cell": 243, "r2SCAN_relaxations_in_the_main_cell": 15, "HSE06_relaxations": 2}, "host_crystal": {"lattice": "relaxed in r²SCAN", "primitive_cell_Å": ["3.1830 0.0000 0.0000", "-1.5915 2.7566 0.0000", "0.0000 0.0000 5.1833"], "atoms_Å": ["Ga 0.0000 1.8377 0.0001", "Ga 1.5915 0.9189 2.5917", "N 0.0000 1.8377 1.9530", "N 1.5915 0.9189 4.5447"], "static_permittivity_in_r2SCAN_xx_yy_zz": [9.6, 9.6, 10.6], "supercells": {"small": {"atoms": 72, "nearest_image_Å": 9.9}, "main": {"atoms": 156, "nearest_image_Å": 12.6, "matrix": [[3, -1, 1], [-2, -3, 2], [1, -2, -2]], "k_point": [0.23, 0.27, 0.25]}, "large": {"atoms": 312, "nearest_image_Å": 16.4}}}, "run_times": ["search of many r²SCAN relaxations, four at a time, in the small cell, 8 runs (72 atoms): 689 to 1,085 s each on 16 vCPUs (AMD EPYC).", "r²SCAN relaxation, in the main cell, 21 runs: 49 to 362 s each on 8 vCPUs (AMD EPYC, Intel Xeon).", "HSE06 band edges, in the primitive cell (4 atoms): 11 s on 32 vCPUs (AMD EPYC).", "r²SCAN band edges, in the primitive cell, 2 runs (4 atoms): 6 to 9 s each on 32 vCPUs (AMD EPYC).", "HSE06 relaxation, in the main cell, 3 runs: 6 s each on one H100.", "r²SCAN relaxation, in the large cell: 58 s on 32 vCPUs (AMD EPYC).", "r²SCAN relaxation, in the large cell: 6 s on one H100."]}